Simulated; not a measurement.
{"series": "Wet etching by peracetic acid, as an oxidant, with 3 further water molecules: Ge–H, with OH or GeH₃ on the centre", "what_changes": "the number of GeH₃ groups on the centre", "about": "These values are gathered from the members' own records, and the series may have further members that aren't given here. A pair of members is compared in the methods that have both. The methods disagree on it if two put it in opposite orders, each by more than any stated margin, and it's otherwise too close to tell if one is within that margin. Signs are counted likewise. A percentage is null where the mean size is within the margin. Agreement between methods doesn't show that they're right.", "quantities": [{"quantity": "the free-energy barrier at 25 °C, in kJ/mol, as the largest rise from the separate reactants, their complex or an intermediate", "methods_and_checks": ["Each cluster is a free molecule, whose name gives the bond that breaks after a dash, or as atoms 1 and 2 of its SMILES, and one step's rate isn't a film's etch rate. The functionals' values are def2-TZVPD single points by PySCF 2.15.1, in SMD water unless another continuum is named, on B3LYP-D4's structures, which a learned potential proposed, and with B3LYP-D4's vibrations. Any CCSD(T) is Psi4 1.11's DLPNO, with MP2's correction to the basis limit and ωB97M-V's solvation. The separate reactants are the cluster alone, and the etchant with its waters, each at 1 mol/L but for water, which is pure. Every method's barrier is along the path whose top is the lowest found by ωB97M-V, though it may start from a minimum beside that path, and every method's highest free energy is on that same path, which needn't be the lowest by the other methods. These calculations missed their check against measurements. ωB97M-V's barriers are 13 kJ/mol (17%) off on average for molecules in water, and order 49 of 53 clearly different pairs rightly, but its differences are about as far off as the measured ones are large. Against films' etch rates it's 27 kJ/mol (30%) off for Si, Ge and their compounds, and 44 (54%) too low for metals' oxides. It orders only 24 of 35 clear pairs of films rightly, and wrongly makes nitride faster than silica in dilute HF, and Ge slower than Si in H₂O₂.", "In our oxidations by peroxides, ωB97M-V is on average 14 kJ/mol (about 12% of the barrier) above CCSD(T) at 100 highest saddles whose O–O is over 1.7 Å, by up to 49, but on average level with it at 292 shorter ones. So a barrier with a long O–O is probably too high, and its choice between two mechanisms with unlike O–O lengths is unreliable.", "The products' complex is the lowest oxidised form that was found, which may lie further steps beyond the last saddle."], "members": [{"member": "Ge(OH)₃–H", "note": "Oxidation in several steps. Its record lists a doubt.", "ωB97M-V": 135.3, "PBE0-D3(BJ)": 109.1, "LC-ωPBE-D3(BJ)": 155.6, "ωB97M-V in C-PCM": 137.6}, {"member": "Ge(GeH₃)₂(OH)–H", "note": "Oxidation in one step. Its record lists a doubt.", "ωB97M-V": 114.5, "PBE0-D3(BJ)": 85.2, "r²SCAN-D4": 52.8, "LC-ωPBE-D3(BJ)": 133.0, "ωB97M-V in C-PCM": 123.9}, {"member": "Ge(GeH₃)₃–H", "note": "Oxidation in one step. Its record lists a doubt.", "ωB97M-V": 117.7, "PBE0-D3(BJ)": 89.2, "r²SCAN-D4": 58.3, "LC-ωPBE-D3(BJ)": 135.0, "ωB97M-V in C-PCM": 137.2}]}, {"quantity": "the path's highest free energy above the separate reactants at 25 °C, in kJ/mol", "methods_and_checks": ["Each cluster is a free molecule, whose name gives the bond that breaks after a dash, or as atoms 1 and 2 of its SMILES, and one step's rate isn't a film's etch rate. The functionals' values are def2-TZVPD single points by PySCF 2.15.1, in SMD water unless another continuum is named, on B3LYP-D4's structures, which a learned potential proposed, and with B3LYP-D4's vibrations. Any CCSD(T) is Psi4 1.11's DLPNO, with MP2's correction to the basis limit and ωB97M-V's solvation. The separate reactants are the cluster alone, and the etchant with its waters, each at 1 mol/L but for water, which is pure. Every method's barrier is along the path whose top is the lowest found by ωB97M-V, though it may start from a minimum beside that path, and every method's highest free energy is on that same path, which needn't be the lowest by the other methods. These calculations missed their check against measurements. ωB97M-V's barriers are 13 kJ/mol (17%) off on average for molecules in water, and order 49 of 53 clearly different pairs rightly, but its differences are about as far off as the measured ones are large. Against films' etch rates it's 27 kJ/mol (30%) off for Si, Ge and their compounds, and 44 (54%) too low for metals' oxides. It orders only 24 of 35 clear pairs of films rightly, and wrongly makes nitride faster than silica in dilute HF, and Ge slower than Si in H₂O₂.", "In our oxidations by peroxides, ωB97M-V is on average 14 kJ/mol (about 12% of the barrier) above CCSD(T) at 100 highest saddles whose O–O is over 1.7 Å, by up to 49, but on average level with it at 292 shorter ones. So a barrier with a long O–O is probably too high, and its choice between two mechanisms with unlike O–O lengths is unreliable.", "The products' complex is the lowest oxidised form that was found, which may lie further steps beyond the last saddle."], "members": [{"member": "Ge(OH)₃–H", "ωB97M-V": 135.3, "PBE0-D3(BJ)": 109.1, "LC-ωPBE-D3(BJ)": 155.6, "ωB97M-V in C-PCM": 137.6}, {"member": "Ge(GeH₃)₂(OH)–H", "ωB97M-V": 114.5, "PBE0-D3(BJ)": 85.2, "r²SCAN-D4": 52.8, "LC-ωPBE-D3(BJ)": 133.0, "ωB97M-V in C-PCM": 123.9}, {"member": "Ge(GeH₃)₃–H", "ωB97M-V": 117.7, "PBE0-D3(BJ)": 89.2, "r²SCAN-D4": 58.3, "LC-ωPBE-D3(BJ)": 135.0, "ωB97M-V in C-PCM": 137.2}]}, {"quantity": "the free energy of the whole reaction with the neutral reagent, between separate molecules with no explicit water at 25 °C, in kJ/mol", "methods_and_checks": ["Each cluster is a free molecule, whose name gives the bond that breaks after a dash, or as atoms 1 and 2 of its SMILES, and one step's rate isn't a film's etch rate. The functionals' values are def2-TZVPD single points by PySCF 2.15.1, in SMD water unless another continuum is named, on B3LYP-D4's structures, which a learned potential proposed, and with B3LYP-D4's vibrations. Any CCSD(T) is Psi4 1.11's DLPNO, with MP2's correction to the basis limit and ωB97M-V's solvation. The separate reactants are the cluster alone, and the etchant with its waters, each at 1 mol/L but for water, which is pure.", "Against eight measured equilibria, ωB97M-V's net reactions are 28 kJ/mol (109%) too favourable for the four in which HF replaces a borate's OH, and 6 (47%) off on average for the rest."], "members": [{"member": "Ge(OH)₃–H", "ωB97M-V": -375.7, "PBE0-D3(BJ)": -369.6, "r²SCAN-D4": -365.6, "LC-ωPBE-D3(BJ)": -378.9, "CCSD(T)": -385.0, "ωB97M-V in C-PCM": -372.0}, {"member": "Ge(GeH₃)₂(OH)–H", "ωB97M-V": -379.5, "PBE0-D3(BJ)": -370.9, "r²SCAN-D4": -366.3, "LC-ωPBE-D3(BJ)": -380.5, "CCSD(T)": -386.0, "ωB97M-V in C-PCM": -369.7}, {"member": "Ge(GeH₃)₃–H", "ωB97M-V": -351.7, "PBE0-D3(BJ)": -344.7, "r²SCAN-D4": -339.4, "LC-ωPBE-D3(BJ)": -352.5, "CCSD(T)": -358.4, "ωB97M-V in C-PCM": -341.2}], "agreement": {"margin": 4.0, "all methods": {"on_each_member's_sign": {"agree": 3, "disagree": 0}, "on_each_pair's_order": {"agree": 2, "disagree": 0, "too_close_to_tell": 1}}, "PBE0-D3(BJ) against ωB97M-V": {"on_each_member's_sign": {"agree": 3, "disagree": 0}, "on_each_pair's_order": {"agree": 2, "disagree": 0, "too_close_to_tell": 1}, "mean_difference": 7.23, "mean_absolute_difference_as_percent_of_the_mean_size": 2.0, "mean_absolute_difference_in_changes_between_members_as_percent_of_their_mean_size": 9.0}, "r²SCAN-D4 against ωB97M-V": {"on_each_member's_sign": {"agree": 3, "disagree": 0}, "on_each_pair's_order": {"agree": 2, "disagree": 0, "too_close_to_tell": 1}, "mean_difference": 11.9, "mean_absolute_difference_as_percent_of_the_mean_size": 3.2, "mean_absolute_difference_in_changes_between_members_as_percent_of_their_mean_size": 11.2}, "LC-ωPBE-D3(BJ) against ωB97M-V": {"on_each_member's_sign": {"agree": 3, "disagree": 0}, "on_each_pair's_order": {"agree": 2, "disagree": 0, "too_close_to_tell": 1}, "mean_difference": -1.67, "mean_absolute_difference_as_percent_of_the_mean_size": 0.5, "mean_absolute_difference_in_changes_between_members_as_percent_of_their_mean_size": 8.6}, "CCSD(T) against ωB97M-V": {"on_each_member's_sign": {"agree": 3, "disagree": 0}, "on_each_pair's_order": {"agree": 2, "disagree": 0, "too_close_to_tell": 1}, "mean_difference": -7.5, "mean_absolute_difference_as_percent_of_the_mean_size": 2.0, "mean_absolute_difference_in_changes_between_members_as_percent_of_their_mean_size": 10.1}, "ωB97M-V in C-PCM against ωB97M-V": {"on_each_member's_sign": {"agree": 3, "disagree": 0}, "on_each_pair's_order": {"agree": 2, "disagree": 0, "too_close_to_tell": 1}, "mean_difference": 8.0, "mean_absolute_difference_as_percent_of_the_mean_size": 2.2, "mean_absolute_difference_in_changes_between_members_as_percent_of_their_mean_size": 24.5}}}]}